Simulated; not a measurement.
{"formula": "Cs8Au3I4", "space_group": "C2/m", "property": "band gap", "method": {"name": "HSE06, without phonons or spin–orbit coupling, but for the values that name the coupling", "program": "dft", "known_error": "We have no test on such magnets, and in our tests on 44 magnetic insulators of 3d metals HSE06 missed the measured gap by 0.7 eV on average."}, "notes": ["Whether the gap is direct is judged in the zone of the magnetic cell, which is twice as large as the crystal's primitive cell and folds its bands.", "That is with the moments along c, and is only an estimate, since a magnet's band edges may be other states in the two methods.", "The remaining notes are on the crystal's structure and ground state.", "r²SCAN+rVV10 can choose the wrong magnetic order, or give one to a crystal that really has none."], "caution": "The crystal's structure or ground state is in some doubt; see the notes after the results.", "structure": {"cell": {"a": 14.95, "b": 14.935, "c": 10.498, "beta": 134.66}, "sites": [["Cs", "4g", 0, 0.243, 0], ["Cs", "4h", 0, 0.2459, 0.5], ["Cs", "4i", 0.2414, 0, 0.489], ["Cs", "4i", 0.2391, 0, 0.991], ["Au", "2a", 0, 0, 0], ["Au", "4f", 0.25, 0.25, 0.5], ["I", "2b", 0, 0.5, 0], ["I", "2d", 0, 0.5, 0.5], ["I", "4e", 0.25, 0.25, 0]], "relaxed_in": "r²SCAN+rVV10", "starting_structure": "a calculated one from the Alexandria database"}, "values": {"band_gap_eV": 0.44, "gap_type": "indirect", "least_direct_gap_eV": 0.57, "band_gap_with_spin_orbit_eV": 0.39}, "ground_state": {"method": "r²SCAN+rVV10", "program": "dft", "energy_above_hull_meV_per_atom": 91, "band_gap_eV": 0.35, "band_gap_with_spin_orbit_eV": 0.3, "magnetic_order": "antiferromagnetic"}, "notes_on_the_results": {"notes": ["The gap with spin–orbit coupling is HSE06's, less the 0.05 eV that the coupling takes from the gap in r²SCAN+rVV10 on this structure.", "The coupling changes the ground state's gap by at most a third, and on average narrows its direct gaps by under a third of the least one, so the bands are taken not to be inverted by it.", "The remaining notes are on the crystal's structure and ground state.", "Each spin is spread over several atoms or lies between them. The spin density's absolute value adds up to 0.94 μB per formula unit, and the moments within atomic spheres, without their signs, to 0.10. The state that counts as parallel spins has a net moment of 1.00 μB per formula unit.", "The ground state's band edges weren't searched for again with spin–orbit coupling, so its gap with that may be too wide."]}, "run_times": {"this_property": ["HSE06 single point with band energies (30 atoms, 4 k-points, bands at 2 k-points, spin-polarised): 2.2 min on 32 vCPUs (Intel Xeon)."]}}